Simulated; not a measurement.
{"formula": "PbS2O3", "space_group": "Pbca", "property": "electric field gradients and quadrupole couplings", "method": {"name": "r²SCAN+rVV10", "program": "dft", "known_error": "In our tests on 74 crystals, 83 quadrupole couplings of various elements lay typically 10% from the measured ones, and within 25% four times in five, though small ones can be far off."}, "notes": ["The gradients are for atoms at rest. Vzz is the tensor's principal value of largest size. A coupling is the size of eQVzz/h, for the isotope's tabulated quadrupole moment Q (Stone, IAEA, INDC(NDS)-0833, 2021). A site's number counts its element's sites in the structure's order.", "Spin–orbit coupling is left out, which can move the gradients at and beside Pb. In our tests it moved some heavy elements' by next to nothing, and Bi's in Bi₂Se₃ by over half.", "We haven't compared a gradient at Pb with measurement, so the known error doesn't cover it.", "The remaining notes are on the crystal's structure and ground state.", "The gap in r²SCAN+rVV10 is typically 20 to 30% too narrow, by our tests.", "With spin–orbit coupling a gap in r²SCAN+rVV10 is usually too narrow, so it needn't be nearer the real one than the gap without."], "caution": "The crystal's structure or ground state is in some doubt; see the notes after the results.", "structure": {"cell": {"a": 6.865, "b": 16.061, "c": 7.136}, "sites": [["Pb", "8c", 0.1592, 0.1203, 0.0199], ["S", "8c", 0.1641, 0.1047, 0.4977], ["S", "8c", 0.2014, 0.7071, 0.3863], ["O", "8c", 0.0355, 0.0698, 0.3518], ["O", "8c", 0.0497, 0.1288, 0.663], ["O", "8c", 0.1768, 0.5462, 0.5446]], "relaxed_in": "r²SCAN+rVV10", "starting_structure": "a calculated one from the Materials Project"}, "values": {"sites": {"Pb": {"Vzz_1e21_V_per_m2": -9.22, "asymmetry": 0.54}, "S1": {"Vzz_1e21_V_per_m2": 0.47, "asymmetry": 0.62, "isotope": "33S", "quadrupole_coupling_size_MHz": 0.789, "highest_NQR_line_MHz": 0.419}, "S2": {"Vzz_1e21_V_per_m2": 22.9, "asymmetry": 0.11, "isotope": "33S", "quadrupole_coupling_size_MHz": 38.4, "highest_NQR_line_MHz": 19.2}, "O1": {"Vzz_1e21_V_per_m2": 12.6, "asymmetry": 0.2, "Vzz_axis": "towards a neighbouring S", "isotope": "17O", "quadrupole_coupling_size_MHz": 7.78, "highest_NQR_line_MHz": 2.32}, "O2": {"Vzz_1e21_V_per_m2": 12.8, "asymmetry": 0.11, "Vzz_axis": "towards a neighbouring S", "isotope": "17O", "quadrupole_coupling_size_MHz": 7.9, "highest_NQR_line_MHz": 2.36}, "O3": {"Vzz_1e21_V_per_m2": 12.9, "asymmetry": 0.25, "Vzz_axis": "towards a neighbouring S", "isotope": "17O", "quadrupole_coupling_size_MHz": 7.96, "highest_NQR_line_MHz": 2.36}}}, "ground_state": {"method": "r²SCAN+rVV10", "program": "dft", "energy_above_hull_meV_per_atom": 81, "magnetic_order": "none"}, "notes_on_the_results": {"notes": ["By Löwdin's projections, O1's p orbital along the axis of Vzz holds 1.44 electrons, and the two across it 1.76 each on average; O2's p orbital along the axis of Vzz holds 1.44 electrons, and the two across it 1.76 each on average; O3's p orbital along the axis of Vzz holds 1.43 electrons, and the two across it 1.76 each on average. These counts move charge from anions to cations, so they compare only between sites with like neighbours, and to about 0.03 electron. In our tests such counts followed large changes of a gradient, but not always those of about 10%.", "The remaining notes are on the crystal's structure and ground state.", "The ground state's band edges weren't searched for again with spin–orbit coupling, so its gap with that may be too wide."]}, "run_times": {"this_property": ["r²SCAN+rVV10 single point with electric field gradients (48 atoms, 60 k-points): 27 s on 16 vCPUs (AMD EPYC).", "r²SCAN+rVV10 single point (48 atoms, 60 k-points): 50 s on 16 vCPUs (AMD EPYC).", "Together these used 21 vCPU-minutes."]}}